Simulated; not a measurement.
{"formula": "Ba2HgF6", "space_group": "Immm", "property": "band gap", "method": {"name": "HSE06, without phonons or spin–orbit coupling, but for the values that name the coupling", "program": "dft"}, "notes": ["The change that spin–orbit coupling makes to the gap is from HSE06 made self-consistent with it.", "Coordinates of k are in the reciprocal axes of the conventional cell."], "caution": "The crystal's structure or ground state is in some doubt; see the notes after the results.", "values": {"band_gap_eV": 5.09, "gap_type": "indirect, but nearly direct", "valence_top_at": "zone-boundary point k = (0, 0, 1)", "conduction_bottom_at": "Γ", "least_direct_gap_eV": 5.1, "least_direct_gap_at": "Γ", "band_gap_with_spin_orbit_eV": 4.94, "gap_type_with_spin_orbit": "direct, or nearly so", "least_direct_gap_with_spin_orbit_eV": 4.94}, "structure": {"cell": {"a": 4.257, "b": 5.994, "c": 12.566}, "sites": [["Ba", "4i", 0, 0, 0.337], ["Hg", "2a", 0, 0, 0], ["F", "4h", 0, 0.274, 0.5], ["F", "8l", 0, 0.2365, 0.1554]], "relaxed_in": "r²SCAN", "starting_structure": "a calculated one from the Alexandria database"}, "ground_state": {"method": "r²SCAN", "program": "dft", "energy_above_hull_meV_per_atom": 42, "band_gap_eV": 3.71, "band_gap_with_spin_orbit_eV": 3.56, "magnetic_order": "none"}, "notes_on_the_results": {"notes": ["The remaining notes are on the crystal's structure and ground state.", "The crystal lies 42 meV per atom above another structure of this formula, one from our own calculations in space group P-3."], "on_the_method": {"known_error": "In our tests on ten ionic halides to which it gave 4 to 6 eV, HSE06 was 1.1 to 2.6 eV narrower than the measured band gap."}}, "run_times": {"this_property": ["HSE06 single point with band energies (9 atoms, 48 k-points, bands at 3 k-points): 12 s on 16 vCPUs (Intel Xeon).", "HSE06 single point (9 atoms, 32 k-points): 10 s on 16 vCPUs (Intel Xeon).", "HSE06+SOC single point (9 atoms, 32 k-points): 45 s on 16 vCPUs (Intel Xeon).", "Together these used 18 vCPU-minutes."]}}